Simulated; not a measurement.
{"formula": "As2Te3", "space_group": "C2/m", "property": "a dopant's or impurity's charge states, levels and formation energy", "of": {"defect": "P on As's site", "site": ["As", "4i", 0.1175, 0, 0.4386]}, "series": ["Guests on As's site in As2Te3 (C2/m)", "P on As's site in different crystals"], "results": {"r²SCAN+rVV10": {"method": {"name": "r²SCAN+rVV10 supercell at one k-point, searched from several starting structures in PBEsol, corrected for its size, and set against HSE06's band edges, with the energies of the states that are stable or nearly so from a larger supercell of 100 atoms at four k-points", "program": "VASP 6.6.1 for the supercells and the alignment of the band edges, and our DFT code for the host's permittivities, gap in HSE06 and competing phases, with our own scripts for the search, the relaxations and the size correction", "known_error": "As it's run here, against 16 measured levels of s and p elements on a site (12 in Si or Ge), this method was 0.09 eV off on average, or 7% of the gap (34% at worst), where guessing mid-gap is 31% off. That passed our mark. It gave no value for 2 more. For impurities of all sorts it missed our pass mark in Ge, since it lacked over a fifth of the levels and it often mistook the change from one guest to another: 29 levels were 24% of the gap off on average, and mostly too high. The tests of the method as it's run here weren't blind: the calculation, and our rules for which values count, were refined after results on those cases had been seen, though nothing was fitted to them. Formation energies were checked only for 8 interstitial 3d metals in Si, and were 0.43 eV (16%) from measured ones on average, and mostly too low.", "formation_energies": "They are VASP's, all lowered by 0.01 eV, which is our DFT code's difference from it on single points at a charge of 0, each with its own elements. That is because VASP's PAW files here are lighter."}, "values": {"host_band_gap_in_HSE06_eV": 0.76, "stable_charges": [0], "transition_levels": [], "formation_energy_with_fermi_level_at_valence_band_top_eV": {"0": 0.38, "-2": 1.95, "-4": 4.17}, "formation_energy_with_fermi_level_in_mid_gap_eV": 0.38, "growth_for_these_energies": {"favours_the_defect": "most", "chemical_potentials_from_elements_at_0_K_eV": {"P": 0.0, "As": -0.02}, "in_equilibrium_with": ["elemental P", "elemental Te"]}}, "bader_charges": {"method": "Bader's partition of r²SCAN+rVV10's density in our DFT code, on VASP's structures and spins, in units of e. They are usually much smaller than formal charges.", "by_the_cell's_charge": {"0": {"guest": -0.16, "atom_that_it_replaces": 0.08, "nearest_neighbours": [{"element": "Te", "count": 3, "mean_charge": 0.0, "in_the_perfect_crystal": -0.07}]}}}, "second_code": {"method": "Our DFT code repeated the stable states in r²SCAN+rVV10 as single points on VASP's structures and spins, with its own PAW files and its own energies of the elements. It then searched each for a lower electronic state, with the spin free and the atoms held. The structures, the band edges, any change in a larger supercell and any hydrogen-like estimate are taken from the first calculation, so those aren't checked.", "formation_energy_from_the_elements_in_mid_gap": {"VASP_eV": 0.41, "dft_eV": 0.39, "difference_as_percent": -3.0}, "search_by_charge": {"0": "It found no state more than 0.05 eV lower."}}}, "HSE06": {"method": {"name": "HSE06 supercell at one k-point, with the atoms relaxed from where r²SCAN+rVV10 left them after a search in PBEsol, and corrected for its size, with r²SCAN+rVV10's changes of energy in a larger supercell of 100 atoms at four k-points", "program": "Our DFT code, after the semilocal runs in VASP 6.6.1, with our own scripts for the search, the relaxations and the size correction", "known_error": "As it's run here, against 18 measured levels of s and p elements on a site (13 in Si or Ge), this method was 0.08 eV off on average, or 9% of the gap (36% at worst), and mostly too high, where guessing mid-gap is 32% off. That passed our mark. For impurities of all sorts it missed our pass mark in Ge, since it lacked over a fifth of the levels and it often mistook the change from one guest to another: 30 levels were 24% of the gap off on average, and mostly too high. The tests of the method as it's run here weren't blind: the calculation, and our rules for which values count, were refined after results on those cases had been seen, though nothing was fitted to them."}, "values": {"host_band_gap_eV": 0.73, "stable_charges": [0], "transition_levels": []}}, "DD-RSH-CAM": {"method": {"name": "DD-RSH-CAM supercell at one k-point, with the atoms relaxed from where r²SCAN+rVV10 left them after a search in PBEsol, and corrected for its size, with r²SCAN+rVV10's changes of energy in a larger supercell of 100 atoms at four k-points", "program": "Our DFT code, after the semilocal runs in VASP 6.6.1, with our own scripts for the search, the relaxations and the size correction", "known_error": "As it's run here, against 16 measured levels of s and p elements on a site (13 in Si or Ge), this method was 0.10 eV off on average, or 10% of the gap (42% at worst), and mostly too high, where guessing mid-gap is 31% off. That passed our mark. It gave no value for 2 more. For impurities of all sorts it missed our pass mark in Ge, since it lacked over a fifth of the levels and it often mistook the change from one guest to another: 30 levels were 23% of the gap off on average, and mostly too high. The tests of the method as it's run here weren't blind: the calculation, and our rules for which values count, were refined after results on those cases had been seen, though nothing was fitted to them."}, "values": {"host_band_gap_eV": 0.6, "stable_charges": [0], "transition_levels": []}}}, "formation_energy_from_the_elements_in_mid_gap": {"about": "The guest comes from its element at 0 K, and any atom that it replaces returns to its own, so no compound limits their chemical potentials. The Fermi level is in the middle of HSE06's gap, and each method has its own lowest charge there. The elements have r²SCAN's structures and magnetic orders in each method, but for weak moments and moves worth under 0.05 eV, and any change that r²SCAN found in a larger supercell is added in each. Unless it's noted otherwise, the r²SCAN and rev-vdW-DF2 values are VASP's, shifted by our DFT code's difference from it on single points in r²SCAN. The HSE06 value comes from the same code and supercells as its levels, with no dispersion forces. The rev-vdW-DF2 value comes from single points in VASP on r²SCAN's structures and spins, at each charge within 0.5 eV of the lowest in r²SCAN. HSE06's and rev-vdW-DF2's formation energies haven't been checked against measurements.", "r²SCAN+rVV10": {"program": "VASP, shifted towards our DFT code", "charge": 0, "energy_eV": 0.39}, "HSE06": {"program": "our DFT code", "charge": 0, "energy_eV": 0.4, "by_charge_with_fermi_level_at_valence_band_top_eV": {"0": 0.4}}, "rev-vdW-DF2": {"program": "VASP, shifted towards our DFT code", "charge": 0, "energy_eV": 0.37}, "agreement": {"on_the_sign": "they agree", "spread_eV": 0.03, "spread_as_percent_of_the_mean_size": 8}}, "explaining_quantities": {"about": "These are for the first supercell, and the charges that came out stable, except those whose energy is only an estimate. Each functional relaxes from the last one's structure, and stops once it's predicted to gain under 8 meV more (16 in r²SCAN, after its first step), so distances may be a few hundredths of an Å off its own minimum, or still the last one's. One k-point can split bonds that should be equal, by as much as 6% for a soft centre in a narrow gap, and so a splitting of that size doesn't show a real distortion. A guest's move off its site may be false too. Orbitals are Kohn–Sham ones at the supercell's one k-point, which misses the band edges, and count from that functional's own valence-band top with no correction for the cell's charge, so they aren't transition levels. The nearest atoms needn't all be bonded.", "host_band_edges_on_r²SCAN+rVV10's_structure_with_the_mean_potentials_aligned": {"r²SCAN+rVV10": {"valence_band_top_eV": 0.0, "conduction_band_bottom_eV": 0.52}, "HSE06": {"valence_band_top_eV": -0.15, "conduction_band_bottom_eV": 0.61}}, "host_static_permittivity_in_r²SCAN_principal_values": [21.2, 119.8, 139.8], "r²SCAN+rVV10": {"moments_and_shares": "within VASP's atomic spheres", "nearest_atoms_of_the_replaced_atom_Å": {"Te": [2.61, 2.69, 2.7]}, "by_charge": {"0": {"nearest_atoms_Å": {"Te": [2.59, 2.59]}, "guest_off_its_site_Å": 0.12, "largest_move_of_a_host_atom_Å": 0.07, "the_cell's_moment_μB": 0, "highest_filled_orbital": {"eV": -0.14, "percent_on_the_guest": 1}, "lowest_empty_orbital": {"eV": 0.59, "percent_on_the_guest": 2}}}}, "HSE06": {"moments_and_shares": "Hirshfeld's and Voronoi's, in our DFT code", "nearest_atoms_of_the_replaced_atom_Å": {"Te": [2.59, 2.68, 2.69]}, "by_charge": {"0": {"nearest_atoms_Å": {"Te": [2.56, 2.56]}, "guest_off_its_site_Å": 0.11, "largest_move_of_a_host_atom_Å": 0.08, "the_cell's_moment_μB": 0, "highest_filled_orbital": {"eV": -0.17, "percent_on_the_guest": 1}, "lowest_empty_orbital": {"eV": 0.85, "percent_on_the_guest": 3}}}}, "DD-RSH-CAM": {"moments_and_shares": "Hirshfeld's and Voronoi's, in our DFT code", "nearest_atoms_of_the_replaced_atom_Å": {"Te": [2.6, 2.69, 2.69]}, "by_charge": {"0": {"nearest_atoms_Å": {"Te": [2.58, 2.57]}, "guest_off_its_site_Å": 0.12, "largest_move_of_a_host_atom_Å": 0.07, "the_cell's_moment_μB": 0, "highest_filled_orbital": {"eV": -0.16, "percent_on_the_guest": 1}, "lowest_empty_orbital": {"eV": 0.72, "percent_on_the_guest": 3}}}}}, "structure": {"host": {"relaxed_in": "r²SCAN+rVV10", "relaxed_by": "our DFT code", "cell": {"a": 14.613, "b": 4.022, "c": 9.989, "beta": 94.73}, "sites": [["As", "4i", 0.1175, 0, 0.4386], ["As", "4i", 0.2951, 0, 0.8586], ["Te", "4i", 0.1283, 0, 0.9679], ["Te", "4i", 0.2785, 0, 0.3361], ["Te", "4i", 0.4653, 0, 0.7121]], "starting_structure": "a measured one from the Crystallography Open Database"}, "defect_in_r²SCAN+rVV10": {"supercell_vectors_Å": [[-0.856, 0.0, 9.952], [7.307, -10.054, 0.024], [7.307, 10.054, 0.024]], "the_16_nearest_atoms_from_the_guest_by_charge_Å": {"0": [["Te", 2.42, 0.0, -0.68], ["Te", -1.01, -1.95, -1.37], ["Te", -1.01, 1.95, -1.36], ["Te", 1.62, 2.01, 2.51], ["Te", 1.62, -2.01, 2.51], ["As", -3.23, 0.0, 1.65], ["As", 1.69, -2.01, -2.69], ["As", 1.69, 2.01, -2.7], ["As", 0.01, 3.98, 0.14], ["As", 0.0, -3.98, 0.13], ["Te", -2.22, -2.01, 3.14], ["Te", -2.22, 2.01, 3.14], ["Te", 0.74, 0.0, -4.45], ["Te", 2.47, -4.02, -0.71], ["Te", 2.48, 4.01, -0.71], ["As", 4.1, 2.01, 1.69]]}}}, "notes": {"on all the methods": ["Charges from +2 to −4 were calculated, in a supercell of 50 atoms whose images lie 10.0 Å apart. There, at one mean-value k-point, away from Γ, VASP relaxed 94 defect structures with PBEsol, and then, with r²SCAN+rVV10, the best at each charge that the defect held. A relaxation stops, often at its first step in the second functional, once it is predicted to gain under 4 meV more in the first or 8 meV in the second (16 after its first step), and that gain is counted. One that runs out of steps may have up to 50 meV left. The size correction (after Kumagai and Oba) uses a static permittivity of 21 to 140 by axis. Of the structures in PBEsol, 28 began from random distortions on the reported site, at charges of 0, −2 and −4, and 20 of these came to no usable end. Where PBEsol left other forms near the best there, the lowest few were relaxed in r²SCAN+rVV10 too. Last, two in PBEsol began from the best structure of a nearby charge. That stage found no clearly lower state that is counted. Each of two sites of As had its own search through the charges. The numbers here are for the site As1, on which the defect costs least in r²SCAN+rVV10, to within 0.1 eV, in mid-gap.", "At a charge of −2 and −4 at least one starting structure didn't settle, or moved atoms too far out for this cell, and is left out.", "The levels on the other site are only for information, and are from r²SCAN+rVV10's energies in the first supercell, counted from HSE06's valence-band top. On As2 it costs 0.07 eV more in mid-gap, and has no level in the gap.", "An electron that might trap itself beside it wasn't sought.", "Only the nearest neighbours are listed, so longer bonds may be left out.", "An element's sites are numbered in the order in which the structure lists them.", "Every value leaves out spin–orbit coupling, which in r²SCAN+rVV10 narrows the host's gap by 0.14 eV (26%).", "The host was relaxed with its symmetry kept. On a coarser k-mesh that both codes took, VASP's gap with the supercell's PAW files differs from our DFT code's in HSE06 by −0.042 eV (−5.5%), and in DD-RSH-CAM by −0.019 eV (−3.1%). The conduction-band bottom is set by our DFT code's gap, so depths below it from VASP's cells would change by as much against VASP's own.", "DD-RSH-CAM's share of exact exchange comes from the electronic permittivity in r²SCAN, and wasn't made self-consistent. Fitted to the screening in the random-phase approximation on r²SCAN's bands, its inverse range is 1.20 Å⁻¹.", "The search can still miss a lower structure. In 91 settled defects of a random sample, twelve further random starting structures at each charge that they held lowered the least energy at some Fermi level by over 0.1 eV in 11, in r²SCAN's first supercell. The median of those falls was 0.4 eV (17% of the gap), and the largest 1.9 eV. Counting unstable charges too, 27 of 424 states fell by over 0.1 eV. This record's values include no such further random structures.", "To scale any error here, 0.1 eV is 13% of this crystal's gap in HSE06. The tests and other runs of ours that the methods' notes cite mostly used earlier builds of the programs."], "on r²SCAN+rVV10": ["Aligned by the mean electrostatic potential, HSE06's valence-band top lies 0.15 eV below r²SCAN+rVV10's, and its conduction-band bottom 0.09 eV above r²SCAN+rVV10's, whose gap is 0.52 eV with the supercell's settings. Unless it is said below, a deep level stays put while those edges move, so its depth changes by that edge's shift.", "With r²SCAN+rVV10, VASP also relaxed the states that are stable or nearly so in a larger supercell, of 100 atoms whose images lie 14.6 Å apart, and corrected them likewise. That changed their energies by +0.06 eV at 0, −0.02 eV at −2 and +0.52 eV at −4. In that cell they and the perfect crystal were last relaxed with four k-points in place of one, which by itself changed their energies by up to 0.05 eV, except that a state with a trapped or a widely spread carrier kept one, and takes that change from a state without it. The results include those changes, while the structures are the first cell's. Any other charge takes the change of the nearest one that was repeated. Counting from the valence-band top, the first cell alone gave no level in the gap.", "The defect is neutral at every Fermi level, with no level in the gap. No negative state was found to be stable in the gap (though the crossing (0/−2) lies only 0.03 eV inside the conduction band).", "At a charge of −4, where it isn't stable, the last carriers may be the band's own, which only so small a cell holds near the defect.", "The chemical potentials rest on energies at 0 K in r²SCAN+rVV10, by our DFT code, of the elements, the host and any competing phases, each relaxed within its symmetry and searched for lower magnetic states in small cells. Those phases were picked from lists of known and predicted crystals by earlier calculations and learned potentials' estimates, so one may have been missed. Unmeasured cells that seem to be only the host with a little of the guest weren't counted."], "on HSE06": ["Our DFT code then relaxed the perfect cell and three of the defect's structures in HSE06, on the same lattice but without dispersion forces. The perfect cell's atoms moved by up to 0.03 Å, which gained 0.08 eV, and the defect's structures were given the same moves beforehand. The valence-band top and the gap of 0.73 eV are HSE06's by our DFT code for the crystal's own cell, whose atoms were relaxed likewise, but on a k-mesh and with its symmetry kept. That narrowed the gap by 0.03 eV.", "At each structure's end our DFT code searched for a lower electronic state, with the net spin free. The atoms were held in that search, so it can miss a state that is lower only once they have moved. For the states that count it found none more than 0.03 eV lower.", "With r²SCAN+rVV10, VASP also relaxed the states that are stable or nearly so in a larger supercell, of 100 atoms whose images lie 14.6 Å apart, and corrected them likewise. That changed their energies by +0.06 eV at 0, −0.02 eV at −2 and +0.52 eV at −4. In that cell they and the perfect crystal were last relaxed with four k-points in place of one, which by itself changed their energies by up to 0.05 eV, except that a state with a trapped or a widely spread carrier kept one, and takes that change from a state without it. HSE06 wasn't run in that cell, and its energies at those charges are given the same changes. Any other charge takes the change of the nearest one that was repeated.", "The defect is neutral at every Fermi level, with no level found in the gap. No positive state was found to be stable in the gap. No negative state was found to be stable in the gap (though the crossing (0/−2) lies only 0.02 eV inside the conduction band).", "Counting from the valence-band top, the study from r²SCAN+rVV10's energies, in HSE06's gap of 0.76 eV on r²SCAN's structure, has no level in the gap.", "At a charge of −2 it can rearrange, but the best such structure that was found misses being stable by 0.05 eV where it comes nearest: it has 1 As at 2.44 Å and 2 Te at 2.53 Å, where As had 3 Te at 2.62 to 2.72 Å (of which 1 Te is now 3.53 Å away), and lies 1.0 Å off the site.", "The defect's own relaxation in HSE06 gained 0.01 eV at 0 and 0.05 eV at −2.", "These further numbers aren't settled. A state at a charge of −4 isn't counted, since in the hybrid even the atoms far from the defect moved a long way. If it is counted, then by HSE06's own states, at 0, −2 and −4, the uncounted state at a charge of −4 misses being stable by 0.64 eV."], "on DD-RSH-CAM": ["Our DFT code then relaxed the perfect cell and three of the defect's structures in DD-RSH-CAM, on the same lattice but without dispersion forces. The perfect cell's atoms moved by up to 0.02 Å, which gained 0.01 eV, and the defect's structures were given the same moves beforehand. The valence-band top and the gap of 0.60 eV are DD-RSH-CAM's by our DFT code for the crystal's own cell, whose atoms were relaxed likewise, but on a k-mesh and with its symmetry kept. That hardly changed the gap. DD-RSH-CAM's share of exact exchange falls from 100% at short range to 3% at long range, which is the inverse of the crystal's electronic permittivity, and is half way between at 0.4 Å.", "At each structure's end our DFT code searched for a lower electronic state, with the net spin free. The atoms were held in that search, so it can miss a state that is lower only once they have moved. For the states that count it found none more than 0.03 eV lower.", "With r²SCAN+rVV10, VASP also relaxed the states that are stable or nearly so in a larger supercell, of 100 atoms whose images lie 14.6 Å apart, and corrected them likewise. That changed their energies by +0.06 eV at 0, −0.02 eV at −2 and +0.52 eV at −4. In that cell they and the perfect crystal were last relaxed with four k-points in place of one, which by itself changed their energies by up to 0.05 eV, except that a state with a trapped or a widely spread carrier kept one, and takes that change from a state without it. DD-RSH-CAM wasn't run in that cell, and its energies at those charges are given the same changes. Any other charge takes the change of the nearest one that was repeated.", "The defect is neutral at every Fermi level, with no level found in the gap. No positive state was found to be stable in the gap. No negative state was found to be stable in the gap (though the crossing (0/−2) lies only 0.06 eV inside the conduction band).", "Counting from the valence-band top, the study from r²SCAN+rVV10's energies, in HSE06's gap of 0.8 eV, has no level in the gap.", "At a charge of −2 it can rearrange, but the best such structure that was found misses being stable by 0.11 eV where it comes nearest: it has 1 As at 2.46 Å and 2 Te at 2.54 Å, where As had 3 Te at 2.64 to 2.73 Å (of which 1 Te is now 3.49 Å away), and lies 1.0 Å off the site.", "The defect's own relaxation in DD-RSH-CAM gained 0.01 eV at 0, 0.04 eV at −2 and 0.05 eV at −4."]}, "run_times": ["HSE06 single point, with a search for lower states, in our DFT code (50 atoms): 183 s on 8 vCPUs (AMD EPYC).", "HSE06 relaxation, with a search for lower states, in our DFT code, 4 runs (50 atoms): 180 to 751 s each on 8 vCPUs (AMD EPYC, Intel Xeon).", "HSE06 band edges of the host in our DFT code (10 atoms): 23 s on 16 vCPUs (AMD EPYC).", "HSE06 relaxation of the host's own cell in our DFT code (10 atoms): 131 s on 8 vCPUs (Intel Xeon).", "HSE06 band edges of the host in our DFT code (10 atoms): 117 s on 8 vCPUs (Intel Xeon).", "DD-RSH-CAM single point, with a search for lower states, in our DFT code (50 atoms): 211 s on 8 vCPUs (AMD EPYC).", "DD-RSH-CAM relaxation, with a search for lower states, in our DFT code, 4 runs (50 atoms): 169 to 802 s each on 8 vCPUs (AMD EPYC, Intel Xeon).", "DD-RSH-CAM band edges of the host in our DFT code (10 atoms): 25 s on 16 vCPUs (AMD EPYC).", "DD-RSH-CAM relaxation of the host's own cell in our DFT code (10 atoms): 118 s on 8 vCPUs (Intel Xeon).", "DD-RSH-CAM band edges of the host in our DFT code (10 atoms): 53 s on 8 vCPUs (AMD EPYC).", "HSE06 single point of a reference in our DFT code, 2 runs (2 to 4 atoms): 9 to 28 s each on 8 vCPUs (AMD EPYC).", "r²SCAN+rVV10 single point, with a search for lower states, in our DFT code, 2 runs (50 atoms): 35 to 56 s each on 8 vCPUs (AMD EPYC).", "r²SCAN+rVV10 single point of a reference in our DFT code, 2 runs (2 to 4 atoms): 6 to 8 s each on 8 vCPUs (Intel Xeon)."]}